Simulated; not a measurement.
{"formula": "Cs2Cd3Cl8", "space_group": "C2/m", "property": "spin–orbit splittings at the band edges", "method": {"name": "r²SCAN with spin–orbit coupling", "program": "dft", "known_error": "In our tests on 11 semiconductors with no atom heavier than tellurium, r²SCAN's split-off energies were typically 5% under the measured ones (in Carrier and Wei, arXiv:cond-mat/0403409), while its gaps are usually too narrow, and its spin splittings have had only one test against measurement (Sakano et al., arXiv:1205.3005)."}, "notes": ["The bands, and so the gap, were made self-consistent with spin–orbit coupling, with no atom moved.", "The crystal has an inversion, which with time reversal keeps every level twofold, so no band's spins are split.", "Coordinates of k are in the reciprocal axes of the conventional cell.", "The remaining notes are on the crystal's structure and ground state.", "The gap of a halide in r²SCAN+rVV10 is typically 25 to 35% too narrow, by our tests."], "values": {"r²SCAN_gap_without_the_coupling_eV": 4.32, "r²SCAN_gap_with_the_coupling_eV": 4.32, "valence_top_at": "zone-boundary point k = (0, 0, 0.5)", "conduction_bottom_at": "Γ", "valence_spin_splitting_meV": 0, "valence_spin_splitting_coefficient_α_eV_Å": 0, "conduction_spin_splitting_meV": 0, "conduction_spin_splitting_coefficient_α_eV_Å": 0}, "structure": {"cell": {"a": 16.414, "b": 7.823, "c": 6.803, "beta": 107.02}, "sites": [["Cs", "4i", 0.2629, 0, 0.8281], ["Cd", "2a", 0, 0, 0], ["Cd", "4h", 0, 0.2591, 0.5], ["Cl", "4i", 0.0927, 0, 0.3973], ["Cl", "4i", 0.396, 0, 0.5382], ["Cl", "8j", 0.0895, 0.2325, 0.8849]], "relaxed_in": "r²SCAN+rVV10", "starting_structure": "a calculated one from the Alexandria database"}, "ground_state": {"method": "r²SCAN+rVV10", "program": "dft", "energy_above_hull_meV_per_atom": 50, "magnetic_order": "none"}, "notes_on_the_results": {"notes": ["Without the coupling, neither edge is a threefold level that lies clear of the other bands, so no split-off energy is given."]}, "run_times": {"this_property": ["r²SCAN single point (13 atoms, 24 k-points): 18 s on 4 vCPUs (Intel Xeon).", "r²SCAN single point (13 atoms, 120 k-points): 6 s on 16 vCPUs (AMD EPYC).", "r²SCAN single point with band energies, 2 runs (13 atoms, 24 k-points): 7 s (bands at 45 k-points) and 11 s (bands at 79 k-points) on 16 vCPUs.", "r²SCAN+SOC single point with band energies (13 atoms, 24 k-points, with a search for the band edges over many further k-points): 35 s on 16 vCPUs (Intel Xeon).", "Together these used 17 vCPU-minutes."]}}